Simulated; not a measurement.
{"formula": "C6H10Cl2Cu2N2O2", "space_group": "C2/c", "property": "band gap under pressure", "method": {"name": "r²SCAN+rVV10, from cells of slightly less and more volume with the shape and atoms relaxed, at 0 K", "program": "dft", "known_error": "In our tests of r²SCAN on nine mostly stiff crystals without moments, the gap's dE/d ln V was on average 1.0 eV from the measured one and its dE/dP 7 meV per GPa, though a soft crystal's error per GPa can be many times that."}, "notes": ["Its molecules, chains or layers are only weakly bound to one another, so the modulus, and any slope per GPa, is rough.", "The remaining notes are on the crystal's structure and ground state.", "r²SCAN binds monovalent Cu in halides too weakly against divalent Cu and the metal, by 0.3 to 0.5 eV for each Cu atom in our tests against measurement. So it makes the real CuCl, CuBr and CuI unstable, and halides with less Cu too stable.", "r²SCAN+rVV10 puts Cu's and Ag's filled d levels too high, so such a compound's gap is typically 0.6 to 1.1 eV too narrow, and can close."], "caution": "Some of these results are doubtful; see the notes after them.", "values": {"gap_slope_with_pressure_meV_per_GPa": -42.7, "gap_slope_with_log_volume_eV": 0.59, "least_direct_gap_slope_with_log_volume_eV": 0.4, "hydrostatic_bulk_modulus_GPa": 13.9}, "structure": {"cell": {"a": 13.391, "b": 13.189, "c": 6.196, "beta": 98.85}, "sites": [["N", "8f", 0.1103, 0.1824, 0.2748], ["H", "8f", 0.0377, 0.0892, 0.0285], ["H", "8f", 0.0375, 0.2758, 0.0276], ["H", "8f", 0.0948, 0.3407, 0.263], ["H", "8f", 0.0948, 0.0238, 0.2647], ["H", "8f", 0.1259, 0.1822, 0.4418], ["Cu", "8f", 0.2494, 0.1719, 0.1848], ["C", "8f", 0.0501, 0.2741, 0.2067], ["C", "8f", 0.0502, 0.0906, 0.2073], ["C", "8f", 0.157, 0.4167, 0.7039], ["O", "8f", 0.0966, 0.4729, 0.6296], ["Cl", "8f", 0.1984, 0.1569, 0.8008]], "relaxed_in": "r²SCAN+rVV10", "starting_structure": "a measured one from the Crystallography Open Database"}, "ground_state": {"method": "r²SCAN+rVV10", "program": "dft", "energy_above_hull_meV_per_atom": 223, "band_gap_eV": 3.05, "magnetic_order": "none"}, "notes_on_the_results": {"notes": ["With 2% less and more volume (steps of 0.02 in ln V), and the shape and atoms relaxed, the pressure changes by +0.30 and −0.26 GPa, which is a bulk modulus of 13.9 GPa. Each 1% of volume changes a by −0.04%, b by 0.58% and c by 0.52%, and the angles too.", "The r²SCAN+rVV10 gap changes by −12 meV when squeezed and by +12 meV when stretched, so dE/d ln V is 0.59 eV and dE/dP is −42.7 meV per GPa.", "The least direct gap changes by −9 meV when squeezed and by +7 meV when stretched, so its dE/d ln V is 0.40 eV and its dE/dP is −29.0 meV per GPa.", "In this method a strain lowers the structure's energy, so it is mechanically unstable, and these results are for it with its symmetry kept.", "A slope of under 1 eV in the volume is within the method's error, so even its sign is unsure."]}, "run_times": {"this_property": ["r²SCAN+rVV10 relaxation in a fixed cell, 9 runs (48 atoms, 80 k-points): from 20 s (4 steps) to 71 s (5 steps) on 16 vCPUs, summing to 6.6 min.", "r²SCAN+rVV10 single point with band energies, 3 runs (48 atoms, 24 k-points, bands at 43 k-points): 17 to 28 s each on 16 vCPUs (Intel Xeon), summing to 65 s.", "Together these used 2.1 vCPU-hours."]}}